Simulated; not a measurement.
{"formula": "Ba(OH)Cl", "space_group": "Pnma", "property": "band gap under pressure", "method": {"name": "r²SCAN, from cells of slightly less and more volume with the shape and atoms relaxed, at 0 K", "program": "dft", "known_error": "In our tests of r²SCAN on nine mostly stiff crystals without moments, the gap's dE/d ln V was on average 1.0 eV from the measured one and its dE/dP 7 meV per GPa, though a soft crystal's error per GPa can be many times that."}, "notes": ["The remaining notes are on the crystal's structure and ground state.", "The gap in r²SCAN is typically 20 to 30% too narrow, by our tests."], "caution": "Some of these results are doubtful; see the notes after them.", "values": {"gap_slope_with_pressure_meV_per_GPa": null, "gap_slope_with_log_volume_eV": null, "least_direct_gap_slope_with_log_volume_eV": null, "hydrostatic_bulk_modulus_GPa": 38.9}, "structure": {"cell": {"a": 7.398, "b": 4.709, "c": 8.342}, "sites": [["Ba", "4c", 0.1886, 0.25, 0.1102], ["O", "4c", 0.3369, 0.25, 0.4281], ["H", "4c", 0.2106, 0.25, 0.4577], ["Cl", "4c", 0.493, 0.25, 0.8303]], "relaxed_in": "r²SCAN", "starting_structure": "a calculated one from the Materials Project"}, "ground_state": {"method": "r²SCAN", "program": "dft", "energy_above_hull_meV_per_atom": 0, "band_gap_eV": 5.65, "magnetic_order": "none"}, "notes_on_the_results": {"notes": ["With 2% less and more volume (steps of 0.02 in ln V), and the shape and atoms relaxed, the pressure changes by +0.86 and −0.69 GPa, which is a bulk modulus of 38.9 GPa. Each 1% of volume changes a by 0.25%, b by −0.26% and c by 1.01%.", "The r²SCAN gap changes by +51 meV when squeezed and by −31 meV when stretched. Those make no single slope. The squeezed side alone gives a dE/d ln V of −2.53 eV and the stretched side −1.53, and neither counts as a result.", "The least direct gap changes by +44 meV when squeezed and by −31 meV when stretched. Those make no single slope. The squeezed side alone gives a dE/d ln V of −2.22 eV and the stretched side −1.54, and neither counts as a result."]}, "run_times": {"this_property": ["r²SCAN relaxation in a fixed cell, 8 runs (16 atoms, 144 k-points): from 9 s (1 step) to 17 s (5 steps) on 16 vCPUs (AMD EPYC), summing to 1.8 min.", "r²SCAN single point with band energies, 3 runs (16 atoms, 45 k-points): from 6 s (bands at 41 k-points) to 10 s (bands at 49 k-points) on 16 vCPUs (AMD EPYC), summing to 23 s.", "Together these used 35 vCPU-minutes."]}}